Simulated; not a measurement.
{"formula": "Pd6CuAl2", "space_group": "P4_2/mnm", "property": "optical response and colour of a metal", "method": {"name": "r²SCAN", "program": "dft", "known_error": "In our tests on 21 metals, its reflectance near 633 nm missed the measured one by 4 percentage points in the median, but by 19 to 28 in copper, TiN and AuAl₂, and in an earlier test by 38 in VN."}, "notes": ["The spectrum is that of independent particles, without local fields or spin–orbit coupling. The free electrons' damping isn't calculated, but taken as 0.1 eV. The transitions between bands are smeared by 0.1 eV, and their lifetimes, which would smooth peaks and dips, are left out.", "A reflectance is a flat surface's at normal incidence, and the colour is that of its mirror reflection in daylight. They and ε are means over polarisations. The film is free-standing and has that mean ε, and the sunlight is AM1.5G. The sphere is far smaller than the wavelength, and a value for a range is a mean over photon energy.", "The lowest plasmon is taken as the first energy at which ε₁ rises through zero with an ε₂ under 2, or under 5 if that zero is sharp."], "structure": {"cell": {"a": 7.892, "c": 4.088}, "sites": [["Pd", "4f", 0.3684, 0.3684, 0], ["Pd", "8i", 0.0229, 0.3238, 0], ["Cu", "2a", 0, 0, 0], ["Al", "4g", 0.3052, 0.6948, 0]], "relaxed_in": "r²SCAN", "starting_structure": "a calculated one from the Alexandria database"}, "values": {"unscreened_plasma_energy_of_free_electrons_eV": 5.48, "least_unscreened_plasma_energy_over_polarisations_eV": 5.25, "polarisation_of_plasmon_and_onset": "none, as they are those of the mean ε", "lowest_plasmon_eV": null, "interband_onset_eV": null, "reflectance_percent": {"450 nm": 56, "550 nm": 60, "633 nm": 61, "650 nm": 61}, "permittivity_at_633_nm": {"ε1": -7.4, "ε2": 17}, "interband_ε2": {"0.5 eV": 53, "0.75 eV": 42, "1 eV": 29, "1.25 eV": 25, "1.5 eV": 21, "2 eV": 17, "3 eV": 9.1, "5 eV": 5.6}, "plasmonic_quality_−ε1/ε2_at_633_nm": 0.43, "colour_CIELAB": {"L*": 82, "a*": -1, "b*": 4, "C*": 4}, "sunlight_absorbed_by_an_opaque_piece_percent": 34, "daylight_through_a_10_nm_film_percent": 27, "width_of_hyperbolic_range_eV": 0.0, "absorption_of_a_small_sphere_in_water_um2_per_um3": {"400 to 700 nm": 21, "700 to 1350 nm": 5.1}, "mean_interband_ε2_from_800_to_2500_nm": 33}, "ground_state": {"method": "r²SCAN", "program": "dft", "energy_above_hull_meV_per_atom": 16, "magnetic_order": "none"}, "notes_on_the_results": {"notes": ["The free electrons' plasma energy is 5.48 eV (5.6 across c and 5.3 along c). The mean ε₁ first rises through zero at 6.35 eV, but with an ε₂ of 4.0 that is too damped to count as a plasmon. With such a loss a zero counts only if its width is under a fifth of its energy, and this one's width is more than that energy. The mean ε has no plasmon up to 24 eV.", "The mean ε₂ of the transitions between bands is already over 1 at 0.3 eV, the lowest energy that is looked at, so no onset is given.", "At 633 nm, depending on the polarisation, it reflects 59% across c and 65% along c, a contrast of 5 points by the unrounded values.", "The absorption of a small sphere of it in water has no strong, clear peak between 0.5 and 5 eV, but rises to 69 μm² per μm³ by 5 eV. The sphere's plasmon needs ε₁ near −3.5 and a small ε₂.", "From 4.81 eV to 5.03 eV, ε₁ is negative for one polarisation and positive for another, and that is the widest of several such stretches. But to count as hyperbolic it has to be larger in size than ε₂ in both, and no such range is 0.05 eV wide. Within that stretch it comes nearest at 4.92 eV, where ε is −0.08 + 5.6i across c and 0.08 + 5.5i along c.", "The remaining notes are on the crystal's structure and ground state.", "The crystal lies 16 meV per atom above another structure of this formula, one from Alexandria in space group Fmmm."]}, "run_times": {"this_property": ["r²SCAN single point with independent-particle optics (18 atoms, 224 k-points, 112-point k-mesh for the optics, 275 bands, k·p interpolation between the k-points): 6.6 min on 4 vCPUs (Intel Xeon)."]}}